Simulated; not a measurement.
{"material": "Two layers of GaSe, parallel, under a vertical pressure of 4 GPa", "series": ["Two layers of GaSe, parallel: the vertical pressure changes"], "method": "Plane-wave PAW DFT in VASP, with static nuclei and a dipole correction, for a free-standing stack. It's relaxed in r²SCAN+rVV10 at 480 eV and 12×12 k-points, and again in each of rev-vdW-DF2, optB86b-vdW and LDA, on that method's own lattice. The lattice is the lone layer's. HSE06-D3(BJ) gives single points on the r²SCAN+rVV10 structures, at 350 eV and 9×9 k-points. Levels are generalised Kohn–Sham ones, on the mesh and the lines of symmetry, or for HSE06 on its mesh and at the main method's edges and valleys. Spin–orbit coupling is left out unless it's named, and starts with spin were tried in r²SCAN+rVV10. Each layer's type of structure is assumed, and it may never have been made in that form. The whole upper layer is shifted along the cell's long diagonal, and at each shift only its mean place in the plane is held. Each stacking keeps its symmetry, which in the hollows is threefold. Barriers and stresses are read from a Fourier series through those energies and slopes. The pressure is a constant force on the outermost atoms, whose work the energies include. Real bilayers switch by moving their walls, so the barrier gives no coercive field. The FFT grids are set by hand, so that compared runs share them, and VASP warns wherever one is under its accurate size.", "definitions": "In the eclipsed stacking the facing anions lie over each other, and the hollow ones are a third and two thirds of the cell's long diagonal from it. A stacking's letters are its planes' sites from the bottom, with capitals for the anions and a space between layers. Two layers are parallel if the sites run the same way from the first plane of each to its second. The binding energy is against the layers alone on the same lattice, per area of one interface, and a spacing is between the facing planes of atoms. The potential's step is the electrostatic potential in the vacuum above less that below, and so is positive where the dipole points up. An electron's vacuum level is that much higher below than above. The polarisation is the dipole per area, which is ε₀ times the step. The moved electrons are those that cross the middle of a gap as the layers are put together.", "known_errors": ["Against measurements, r²SCAN+rVV10's mean absolute error, as a share of their mean, is 16% for the steps of BN's and four dichalcogenides' parallel stacks of 2 to 6 layers (chiefly Wang et al., arXiv:2108.07659, and Cao et al., arXiv:2407.20303; 14 values, mostly too low; 18% in changes between like cases, with 13 of 16 the right way; mark met); 2.8% for a BN bilayer's steps up to 1.7 GPa (arXiv:2609.30491; 5 values, mostly too high; 13% in changes between like cases, with 10 of 10 the right way; mark met); 6% for the splittings at K between the layers of WSe₂ (2 values; 36% in changes between like cases, with 1 of 1 the right way; mark met); 7% for bilayers' shear modes (10 values, mostly too low; 29% in changes between like cases, with 4 of 4 the right way; mark met); 6% for their breathing modes (7 values, mostly too low; 48% in changes between like cases, with 5 of 5 the right way; mark met); 51% for a shear wall's width in WS₂ (Weston et al., arXiv:1911.12664, who don't define it; 1 value, too high; mark missed); 0.3% for hexagonal layers' lattice constants, against their bulk crystals' (11 values, mostly too high; 2.2% in changes between like cases, with 53 of 53 the right way; mark met); 1.6% for the distances between layers' middles, against their bulk crystals' (13 values, mostly too high; 3.4% in changes between like cases, with 67 of 67 the right way; mark met). The marks are our own, and were set beforehand.", "Barriers and binding energies weren't checked against measurements. In an early sample of these bilayers, the bridge's energy differs from the RPA's by 6% (40 cases, and 30% at worst) in r²SCAN+rVV10, and by 77% (40 cases, mostly above, and 124% at worst) in HSE06-D3(BJ). Neither the RPA nor HSE06-D3(BJ) has its own spacings, on which that energy depends steeply.", "The LDA has no long-range dispersion. Its binding energies in an early sample of bilayers differ from r²SCAN+rVV10's by 34% (144 cases, mostly below, and 50% at worst).", "In an early sample, Quantum ESPRESSO differs from VASP by 7% (47 cases, mostly below, and at worst −9.9 against +1.9 mV) in the step, and 11% (56 cases, mostly below, and 18% at worst) in the bridge's energy. Each such percentage is the sum of the differences' sizes over the sum of the values'. A later case can differ by more than the sample's worst.", "A Janus layer's own step differs between the codes through Quantum ESPRESSO's potentials, which were made for PBE. In one MoSSe layer its step is 11% under VASP's with PseudoDojo's and 5% over with SG15's, while harder potentials move VASP's by under 2%.", "Band edges and gaps weren't checked against measurements. These methods' gaps, HSE06's included, are usually under a free layer's quasiparticle gap."], "layers_from_the_bottom": [{"layer": "GaSe", "structure": "of GaSe's type", "r²SCAN+rVV10": {"own_lattice_constant_A": 3.751, "strain_percent": 0.0, "size_of_its_own_step_V": 0.0}}], "symmetry": "The two hollow stackings are each other's mirror images, with the same energy and opposite dipoles. So only the first is listed, and the bridge and the eclipsed stacking have no vertical dipole.", "lattice_constant_A": {"r²SCAN+rVV10": 3.751, "rev-vdW-DF2": 3.783, "optB86b-vdW": 3.773, "LDA": 3.706}, "stackings": {"first hollow": {"sites": "AbbA BccB", "spacing_A": {"r²SCAN+rVV10": 2.842, "rev-vdW-DF2": 2.751, "optB86b-vdW": 2.755, "LDA": 2.677}, "potential's_step_mV": {"r²SCAN+rVV10": -44.2, "rev-vdW-DF2": -50.8, "optB86b-vdW": -50.9, "LDA": -60.7, "HSE06-D3(BJ)": -40.1}, "upward_force_left_on_the_upper_layer_eV_per_A_per_cell": {"HSE06-D3(BJ)": -0.138}, "electrons_moved_up_1e12_per_cm2": {"r²SCAN+rVV10": [1.96]}, "rise_of_the_mean_potential_at_the_atoms_between_the_layers_mV": {"r²SCAN+rVV10": -45.6, "rev-vdW-DF2": -53.0, "rev-vdW-DF2 with spin–orbit coupling": -52.9, "optB86b-vdW": -52.6, "LDA": -64.3, "HSE06": -40.5}, "shear_mode_of_rigid_layers_per_cm": {"r²SCAN+rVV10": 23.7, "rev-vdW-DF2": 24.4, "optB86b-vdW": 24.5, "LDA": 25.8}, "breathing_mode_of_rigid_layers_per_cm": {"r²SCAN+rVV10": 44.3, "rev-vdW-DF2": 44.6, "optB86b-vdW": 44.5, "LDA": 46.0}, "gap_eV": {"r²SCAN+rVV10": 1.784, "rev-vdW-DF2": 1.127, "rev-vdW-DF2 with spin–orbit coupling": 1.112, "optB86b-vdW": 1.209, "LDA": 1.327, "HSE06": 2.18}, "valence_and_conduction_edges_against_the_vacuum_above_eV": {"r²SCAN+rVV10": [-5.483, -3.699], "rev-vdW-DF2": [-5.451, -4.324], "rev-vdW-DF2 with spin–orbit coupling": [-5.431, -4.32], "optB86b-vdW": [-5.416, -4.207], "LDA": [-5.378, -4.051], "HSE06": [-5.712, -3.531]}, "their_places": {"r²SCAN+rVV10": ["0.14 of the way from Γ to K, with 49% and 51% on the layers from the bottom", "Γ, with 50% and 50% on the layers from the bottom"], "rev-vdW-DF2 with spin–orbit coupling": ["0.18 of the way from Γ to K, with 48% and 52% on the layers from the bottom", "Γ, with 48% and 52% on the layers from the bottom"], "HSE06": ["0.14 of the way from Γ to K, with 49% and 51% on the layers from the bottom", "M, with 55% and 45% on the layers from the bottom"]}}, "bridge": {"sites": "midway between the hollows", "energy_over_the_first_hollow_meV_per_cell": {"r²SCAN+rVV10": 46.85, "LDA": 52.0, "HSE06-D3(BJ)": 55.72}, "spacing_A": {"r²SCAN+rVV10": 2.945, "LDA": 2.796}, "upward_force_left_on_the_upper_layer_eV_per_A_per_cell": {"HSE06-D3(BJ)": -0.127}}, "eclipsed": {"sites": "AbbA AbbA", "energy_over_the_first_hollow_meV_per_cell": {"r²SCAN+rVV10": 255.27, "rev-vdW-DF2": 266.1, "optB86b-vdW": 266.54, "LDA": 260.52, "HSE06-D3(BJ)": 298.18}, "spacing_A": {"r²SCAN+rVV10": 3.455, "rev-vdW-DF2": 3.394, "optB86b-vdW": 3.393, "LDA": 3.349}, "upward_force_left_on_the_upper_layer_eV_per_A_per_cell": {"HSE06-D3(BJ)": -0.118}}}, "sliding_between_the_hollows": {"change_in_the_step_from_the_first_to_the_second_mV": {"r²SCAN+rVV10": 88.4, "rev-vdW-DF2": 101.7, "optB86b-vdW": 101.8, "LDA": 121.4, "HSE06-D3(BJ)": 80.3}, "half_the_change_in_polarisation_pC_per_m": {"r²SCAN+rVV10": 0.391, "rev-vdW-DF2": 0.45, "optB86b-vdW": 0.451, "LDA": 0.538, "HSE06-D3(BJ)": 0.355}, "methods_agree_on_that_change's_sign": "yes", "barrier_from_the_lower_hollow_meV_per_cell": {"r²SCAN+rVV10": 46.86, "LDA": 52.0}, "barrier_from_the_lower_hollow_meV_per_A2": {"r²SCAN+rVV10": 3.846, "LDA": 4.371}, "largest_shear_stress_out_of_the_lower_hollow_MPa": {"r²SCAN+rVV10": 902.0, "rev-vdW-DF2": 918.0, "optB86b-vdW": 925.0, "LDA": 1022.0}}, "lone_wall_between_opposite_domains": {"model": "These are worked out from each method's sliding curve and the layer's stiffness, by the continuum Frenkel–Kontorova model of two flat sheets that share the strain, and not from a cell with a wall in it. A shear wall runs along the slip, and a tensile one across it. The width is the slip over its steepest gradient.", "layer's_C11_and_C12_N_per_m": {"r²SCAN+rVV10": [84.3, 20.4], "rev-vdW-DF2": [72.4, 16.2], "optB86b-vdW": [73.6, 16.7], "LDA": [80.8, 19.1]}, "shear_wall's_energy_eV_per_nm": {"r²SCAN+rVV10": 1.248, "rev-vdW-DF2": 1.204, "optB86b-vdW": 1.21, "LDA": 1.297}, "shear_wall's_width_nm": {"r²SCAN+rVV10": 2.47, "rev-vdW-DF2": 2.28, "optB86b-vdW": 2.28, "LDA": 2.25}, "tensile_wall's_energy_eV_per_nm": {"r²SCAN+rVV10": 2.026, "rev-vdW-DF2": 1.933, "optB86b-vdW": 1.947, "LDA": 2.098}, "tensile_wall's_width_nm": {"r²SCAN+rVV10": 4.01, "rev-vdW-DF2": 3.66, "optB86b-vdW": 3.67, "LDA": 3.63}}, "r²SCAN+rVV10_along_the_long_diagonal": {"shift_from_the_eclipsed_stacking_A": [0.0, 1.083, 2.166, 2.707, 3.248], "energy_meV_per_cell": [255.27, 145.4, 0.0, 25.69, 46.85], "spacing_A": [3.455, 3.157, 2.842, 2.897, 2.945], "potential's_step_mV": [0.0, -8.7, -44.2, -29.8, 0.0]}, "r²SCAN+rVV10_structure_in_the_first_hollow": {"cell_A": [[3.2484, -1.8754, 0.0], [3.2484, 1.8754, 0.0], [0.0, 0.0, 27.0]], "fractional_positions": {"Se": "0.0000 0.0000 0.2748; 0.0000 0.0000 0.4474; 0.3333 0.3333 0.5527; 0.3333 0.3333 0.7251", "Ga": "0.3333 0.3333 0.3166; 0.3333 0.3333 0.4053; 0.6667 0.6667 0.5946; 0.6667 0.6667 0.6833"}}, "run_times": ["r²SCAN+rVV10 relaxation in VASP, 3 runs (4 atoms): 151 to 407 s each on 8 vCPUs (AMD EPYC, Intel Xeon).", "r²SCAN+rVV10 relaxation in VASP, 4 runs (4 to 8 atoms): 359 to 763 s each on 16 vCPUs (AMD EPYC, Intel Xeon).", "r²SCAN+rVV10 relaxation in VASP, 4 runs (8 atoms): 503 to 1,452 s each on 32 vCPUs (AMD EPYC, Intel Xeon).", "r²SCAN+rVV10 single point and bands in VASP (8 atoms): 272 s on 32 vCPUs (AMD EPYC).", "r²SCAN+rVV10 single points in VASP (8 atoms): 1,146 s on 16 vCPUs (AMD EPYC).", "rev-vdW-DF2 relaxation in VASP, 6 runs (4 to 8 atoms): 82 to 467 s each on 8 vCPUs (AMD EPYC, Intel Xeon).", "rev-vdW-DF2 relaxation in VASP, 3 runs (8 atoms): 584 to 768 s each on 16 vCPUs (AMD EPYC).", "rev-vdW-DF2 single point and bands in VASP (8 atoms): 189 s on 16 vCPUs (AMD EPYC).", "rev-vdW-DF2 single point and bands with spin–orbit coupling in VASP (8 atoms): 504 s on 32 vCPUs (Intel Xeon).", "rev-vdW-DF2 single points in VASP (8 atoms): 761 s on 8 vCPUs (AMD EPYC).", "optB86b-vdW relaxation in VASP, 6 runs (4 to 8 atoms): 91 to 676 s each on 8 vCPUs (AMD EPYC, Intel Xeon).", "optB86b-vdW relaxation in VASP, 3 runs (8 atoms): 684 to 855 s each on 16 vCPUs (AMD EPYC).", "optB86b-vdW single point and bands in VASP (8 atoms): 161 s on 16 vCPUs (AMD EPYC).", "optB86b-vdW single points in VASP (8 atoms): 882 s on 8 vCPUs (AMD EPYC).", "LDA relaxation in VASP, 6 runs (4 to 8 atoms): 37 to 529 s each on 8 vCPUs (AMD EPYC, Intel Xeon).", "LDA relaxation in VASP, 3 runs (8 atoms): 648 to 869 s each on 16 vCPUs (AMD EPYC, Intel Xeon).", "LDA single point and bands in VASP (8 atoms): 128 s on 16 vCPUs (Intel Xeon).", "LDA single points in VASP (8 atoms): 400 s on 8 vCPUs (Intel Xeon).", "HSE06-D3(BJ) single point in VASP, 3 runs (8 atoms): 1,665 to 3,452 s each on 32 vCPUs (AMD EPYC).", "r²SCAN+rVV10 single points with spin in VASP (8 atoms): 756 s on 16 vCPUs (AMD EPYC).", "r²SCAN+rVV10 single points of the layers, together and alone, in VASP (8 atoms): 570 s on 16 vCPUs (AMD EPYC)."]}